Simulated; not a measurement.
{"formula": "CrMnRhSi", "space_group": "F-43m", "property": "relaxed structure and formation energy", "method": {"name": "r²SCAN", "program": "dft", "known_error": "On magnetic metals in our tests, it missed measured formation enthalpies by 0.08 eV per atom and volumes by 2% on average. Its competing phases and elements may have used any of our builds. Put on one zero, their energies agreed within 0.13 meV per atom in nine of ten, but about one magnetic run in fifty ended in another state."}, "notes": ["A learned potential took the relaxation's first steps, and DFT finished it. No distortion of lower symmetry was looked for, except any that an order of spins or orbitals brings, so the crystal may be unstable against one.", "The hull is built from a list of measured and predicted phases of these elements, in the same method. Most of those were relaxed by a learned potential and then loosely by DFT, which in a few left the potential's cell as it was.", "In our tests the cohesive energies of 22 transition metals missed by 0.4 eV per atom on average, and a compound carries its elements' errors in proportion.", "The states at the Fermi level are averaged over about 0.1 eV.", "Our list of phases has no other structure of this formula, so none was compared.", "r²SCAN puts the magnetic metals Cr, Fe and Co too low in energy beside many of their compounds, so one that has been made can seem unstable, most of all where that element is among its competing phases. In our tests, the formation energies of CoSb, Co₂P, Zr₂Co, HfCo₂, FeGe, FeSi and Cr₃Si lay about 0.1 to 0.2 eV per atom above measured ones, but those of Pt's alloys with Cr or Fe (CrPt₃, FePt, FePt₃ and Fe₃Pt) lay about as far below.", "r²SCAN can give a metal moments that are too large, or that the real one lacks, and can choose the wrong order."], "structure": {"cell": {"a": 5.887}, "sites": [["Cr", "4a", 0, 0, 0], ["Mn", "4c", 0.25, 0.25, 0.25], ["Rh", "4b", 0.5, 0.5, 0.5], ["Si", "4d", 0.75, 0.75, 0.75]], "relaxed_in": "r²SCAN", "before_relaxation": {"source": "a calculated one from the Open Quantum Materials Database", "space_group": "F-43m", "cell": {"a": 5.862}, "sites": [["Cr", "4a", 0, 0, 0], ["Mn", "4c", 0.25, 0.25, 0.25], ["Rh", "4b", 0.5, 0.5, 0.5], ["Si", "4d", 0.75, 0.75, 0.75]]}}, "values": {"formation_energy_eV_per_atom": -0.481, "energy_above_hull_meV_per_atom": 62, "cohesive_energy_eV_per_atom": 4.69, "band_gap_eV": 0.0, "states_at_fermi_level_per_eV_per_atom": 0.38, "unenhanced_sommerfeld_coefficient_mJ_per_K2_per_mol_of_atoms": 0.89, "density_g_per_cm3": 7.74, "volume_Å3_per_atom": 12.75, "magnetic_order": "ferrimagnetic", "kind_of_order_is_decided_in_this_method": true, "net_moment_μB_per_formula_unit": 1.99, "dimensions_of_bonding": 3, "is_polar": false, "nearest_neighbours_Å": {"Cr–Mn": 2.55, "Cr–Si": 2.55, "Mn–Rh": 2.55}, "neighbours": {"Cr": "4 Mn at 2.55 Å, 4 Si at 2.55 Å and 6 Rh at 2.94 Å", "Mn": "4 Rh at 2.55 Å, 4 Cr at 2.55 Å and 6 Si at 2.94 Å", "Rh": "4 Mn at 2.55 Å, 4 Si at 2.55 Å and 6 Cr at 2.94 Å", "Si": "4 Cr at 2.55 Å, 4 Rh at 2.55 Å and 6 Mn at 2.94 Å"}, "lowest_mixture_of_other_formulas": [{"formula": "MnRhSi", "space_group": "Pnma", "share_of_atoms": 0.75, "formation_energy_eV_per_atom": -0.724, "structure_is_from": "the Materials Project"}, {"formula": "Cr", "share_of_atoms": 0.25}], "energy_above_that_mixture_meV_per_atom": 62}, "notes_on_the_results": {"notes": ["The formation energy is relative to antiferromagnetic bcc Cr, antiferromagnetic δ-Mn (lower in r²SCAN than its usual form), fcc Rh and diamond Si."]}, "run_times": {"relaxation_and_ground_state": ["The learned potential PET-OMat, first guess at the structure, which DFT may not use (4 atoms): 11 s on 4 vCPUs (AMD EPYC).", "r²SCAN single point, 13 runs (spin-polarised): from 6 s (4 atoms, 1,024 k-points, light settings) to 35 s (8 atoms, 512 k-points, light settings) on 4 vCPUs (AMD EPYC), summing to 2.7 min.", "r²SCAN single point, 3 runs (16 atoms, 256 k-points, spin-polarised, light settings): 12 to 13 s each on 16 vCPUs (AMD EPYC), summing to 38 s.", "r²SCAN relaxation, 2 runs (4 atoms, 9×9×9 k-mesh, spin-polarised): 14 s (6 steps) and 15 s (8 steps) on 4 vCPUs (AMD EPYC).", "r²SCAN relaxation, 3 runs (spin-polarised): from 9 s (4 atoms, 16×16×16 k-mesh, 4 steps) to 13 s (8 atoms, 392 k-points, 6 steps) on 16 vCPUs (AMD EPYC), summing to 33 s.", "r²SCAN single point with band energies, 2 runs (4 atoms, 16×16×16 k-mesh, spin-polarised): 16 s (bands at 5 k-points) and 20 s (bands at 145 k-points) on 4 vCPUs (AMD EPYC).", "Together these used 35 vCPU-minutes."]}}